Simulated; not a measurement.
{"formula": "Y2Ag2NpS6", "space_group": "C2/m", "property": "effective masses", "method": {"name": "r²SCAN without spin–orbit coupling or phonons, as the bare bands' conductivity masses, averaged over each edge's carriers at 300 K", "program": "The DFT code and BoltzTraP2 26.3.1", "known_error": "We have no test on magnets or on bands as narrow as its electrons', whose masses depend strongly on the functional, and whose real carriers often hop as small polarons."}, "notes": ["A carrier's mass is the harmonic mean over directions.", "The distance to the next band is the least at one k-point, among the states within 0.1 eV of the edge.", "The masses are averaged over magnetic domains.", "The moments are held in their order, which a real crystal may have lost at 300 K. Another order, even of nearly the same energy, can halve or double a heavy mass.", "In reality an actinide's 5f bands are much changed by spin–orbit coupling and by correlation, which are left out, so the figures for any edge that is made of them are only a rough guide.", "The remaining notes are on the crystal's structure and ground state.", "A partly filled 5f shell has several states in r²SCAN, and a calculation can end in one that is up to 0.1 eV per atom above the lowest, with another gap and another ranking of the magnetic orders.", "The ground state's moments on neptunium are the spins alone, without the orbital moments that spin–orbit coupling brings. The real moments on neptunium, and their order, may be quite different, or they may vanish.", "r²SCAN puts the filled 5f levels of neptunium too high and the empty ones too low, so the real gap may be much wider than r²SCAN's.", "With spin–orbit coupling a gap in r²SCAN is usually too narrow, so it needn't be nearer the real one than the gap without.", "r²SCAN can choose the wrong magnetic order, or give one to a crystal that really has none."], "caution": "Some of these results are doubtful; see the notes after them.", "values": {"electron_mass_mₑ": 6.6, "electron_masses_by_direction_mₑ": {"at 3° from a": 5.0, "along b": 5.2, "at 3° from the normal to the ab plane": 16}, "electron_density_of_states_mass_mₑ": 6.4, "effective_density_of_conduction_states_at_300_K_per_cm3": 4.1e+20, "distance_to_the_next_conduction_band_of_its_spin_eV": 0.0, "hole_mass_mₑ": 2.0, "hole_masses_by_direction_mₑ": {"at 10° from [101]": 1.7, "at 5° from [10−1]": 2.0, "along b": 2.4}, "hole_density_of_states_mass_mₑ": 2.5, "effective_density_of_valence_states_at_300_K_per_cm3": 1e+20, "distance_to_the_next_valence_band_of_its_spin_eV": 0.01}, "structure": {"cell": {"a": 6.939, "b": 12.132, "c": 6.463, "beta": 100.6}, "sites": [["Ag", "4g", 0, 0.1246, 0], ["Y", "4h", 0, 0.3344, 0.5], ["Np", "2c", 0, 0, 0.5], ["S", "4i", 0.2873, 0, 0.2716], ["S", "8j", 0.2026, 0.1664, 0.7264]], "relaxed_in": "r²SCAN", "starting_structure": "a calculated one from the Alexandria database"}, "ground_state": {"method": "r²SCAN", "program": "dft", "energy_above_hull_meV_per_atom": 24, "magnetic_order": "antiferromagnetic"}, "notes_on_the_results": {"notes": ["The gap of these bands, 1.32 eV, is well under HSE06's, 2.27, so their edges may be other states than the real ones, or have other shapes.", "The magnetic cell is twice as large as the crystal's primitive cell. That folds the bands, so the next band can be the same one, brought from another wavevector."]}, "run_times": {"this_property": ["r²SCAN single point with band energies, 6 runs (22 atoms, 80 k-points, spin-polarised): from 4.9 min (bands at 55 k-points) to 17 min (bands at 320 k-points) on 16 vCPUs, summing to 49 min.", "BoltzTraP2, band interpolation and Boltzmann transport (22 atoms, 18 bands, 568 irreducible k-points): 8 s on 4 vCPUs (Intel Xeon).", "Together these used 13 vCPU-hours."]}}